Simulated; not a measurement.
{"formula": "LaNi", "space_group": "Cmcm", "property": "relaxed structure and ground state", "method": {"name": "vdW-DF-cx", "program": "VASP 6.6.1", "in_general": "The crystal is relaxed with density functional theory in VASP, a plane-wave PAW code, using vdW-DF-cx, a nonlocal van der Waals functional, with spin. DFT starts from a learned potential's guess (PET-MAD or PET-OMat) where that lies near the starting structure, and from the starting structure too where the guess goes far. A few collinear magnetic orders are tried wherever a moment survives, and the relaxation keeps the starting symmetry unless such an order lowers it. All this is at 0 K, for perfectly ordered crystals, without zero-point energy, spin–orbit coupling or a Hubbard U. VASP gives the energies, forces and stresses, and our own optimiser moves the atoms and the cell, with the stress corrected for the finite cutoff."}, "structure": {"cell": {"a": 3.79, "b": 10.645, "c": 4.32}, "sites": [["La", "4c", 0, 0.1349, 0.25], ["Ni", "4c", 0, 0.4231, 0.25]], "relaxed_in": "vdW-DF-cx", "starting_structure": "a calculated one from the Materials Project", "before_relaxation": {"space_group": "Cmcm", "cell": {"a": 3.81, "b": 10.904, "c": 4.363}, "sites": [["La", "4c", 0, 0.1335, 0.25], ["Ni", "4c", 0, 0.4272, 0.25]]}}, "values": {"volume_Å3_per_atom": 21.79, "density_g_per_cm3": 7.53, "formation_energy_eV_per_atom": -0.319, "band_gap_eV": 0.0, "magnetic_order": "none"}, "notes_on_the_results": {"notes": ["Relaxed LaNi: space group Cmcm, 4 atoms in the primitive cell, 21.79 Å³ per atom, 7.53 g/cm³", "Neighbours: La has 7 Ni (4 at 2.94, 2 at 2.95 and 1 at 3.07 Å) and 8 La (2 at 3.59, 4 at 3.78 and 2 at 3.79 Å). Ni has 2 Ni at 2.71 Å and 7 La (4 at 2.94, 2 at 2.95 and 1 at 3.07 Å).", "Formation energy: −0.319 eV per atom, from double hcp La (space group P6_3/mmc) and ferromagnetic fcc Ni (space group Fm-3m).", "Magnetism: no moments. No lower state came from starting with parallel or opposed spins.", "Band gap (vdW-DF-cx): none, so it is a metal. The density of states at the Fermi level, averaged over about 0.1 eV, is 0.79 per eV per atom."]}, "run_times": {"this_calculation": ["VASP, vdW-DF-cx single point, 11 runs (light settings): from 48 s (4 atoms, 270 k-points) to 4.9 min (8 atoms, 144 k-points, spin-polarised) on 16 vCPUs, summing to 28 min.", "The learned potential PET-OMat, finite-difference Hessian to precondition DFT's relaxation, 2 runs (4 atoms): 10 s each on 4 vCPUs (AMD EPYC).", "VASP, vdW-DF-cx relaxation, 2 runs (4 atoms): 5.9 min (200 k-points, 6 steps) and 18 min (1,200 k-points, 8 steps) on 16 vCPUs (AMD EPYC).", "VASP, vdW-DF-cx single point with band energies (4 atoms, 540 k-points, bands at 238 k-points): 3.4 min on 16 vCPUs (AMD EPYC).", "Together these used 15 vCPU-hours."]}}